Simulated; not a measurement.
{"formula": "FeRhF6", "space_group": "R-3", "property": "electric field gradients and quadrupole couplings", "method": {"name": "r²SCAN+U (U = 2.5 eV on Fe)", "program": "dft", "known_error": "In our tests on 74 crystals, none a known magnet or with a U, 83 quadrupole couplings lay typically 10% from the measured ones, but small ones can be far off, and in four salts with nearly degenerate d orbitals Fe's Mössbauer splittings were mostly 1.6 to 3 times too large."}, "notes": ["The gradients are for atoms at rest. Vzz is the tensor's principal value of largest size.", "The gradients are those of the magnetic state, whose order, uneven filling of the orbitals or slight distortion can give a site a gradient or an asymmetry that the structure's symmetry forbids. Where it makes a site's atoms differ, the largest is given.", "The remaining notes are on the crystal's structure and ground state.", "In our tests on five chlorides and bromides, the gap in r²SCAN with a U was up to 1.5 eV too narrow. We have tested no fluoride, whose gap may be several eV too narrow.", "r²SCAN+U can choose the wrong magnetic order, or give one to a crystal that really has none."], "values": {"sites": {"Fe": {"Vzz_1e21_V_per_m2": -0.88, "asymmetry": 0.0}, "Rh": {"Vzz_1e21_V_per_m2": 0.107, "asymmetry": 0.0}, "F": {"Vzz_1e21_V_per_m2": 16.4, "asymmetry": 0.28, "Vzz_axis": "towards a neighbouring Rh"}}}, "structure": {"cell": {"a": 4.967, "c": 13.601}, "sites": [["Fe", "3a", 0, 0, 0], ["Rh", "3b", 0, 0, 0.5], ["F", "18f", 0.0028, 0.3598, 0.7489]], "relaxed_in": "r²SCAN+U (U = 2.5 eV on Fe)", "starting_structure": "a calculated one from the Alexandria database"}, "ground_state": {"method": "r²SCAN+U", "program": "dft", "energy_above_hull_meV_per_atom": 22, "magnetic_order": "ferromagnetic"}, "notes_on_the_results": {"notes": ["By Löwdin's projections, F's p orbital along the axis of Vzz holds 1.73 electrons, and the two across it 1.95 each on average. These counts move charge from anions to cations, so they compare only between sites with like neighbours, and to about 0.03 electron. In our tests such counts followed large changes of a gradient, but not always those of about 10%."]}, "run_times": {"this_property": ["r²SCAN+U single point with electric field gradients (8 atoms, 8×8×8 k-mesh, spin-polarised): 46 s on 4 vCPUs (AMD EPYC).", "r²SCAN+U single point (8 atoms, 8×8×8 k-mesh, spin-polarised): 42 s on 4 vCPUs (AMD EPYC).", "Together these used 5.9 vCPU-minutes."]}}